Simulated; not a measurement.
{"formula": "HfSe", "space_group": "P6_3/mmc", "property": "Bader charges", "method": {"name": "r²SCAN, with Bader's analysis of the density", "program": "our DFT code", "known_error": "In our tests on over 100 crystals, our DFT code's and VASP's mean charges of an element differed by 0.01 e in the median, and by about 0.3 e at most, in perchlorates, where our DFT code's match a calculation with all the electrons."}, "notes": ["A Bader charge is not an oxidation state: in a salt it's usually smaller, and in an alloy it also counts how the atoms share the space.", "Our own script averages the atoms' charges, and gives any maximum of the density on a bond between two like atoms of a non-metal or metalloid to those atoms.", "Electrons between the atoms, as in an electride, count as an atom's unless the density has a maximum there.", "The values leave out spin–orbit coupling."], "structure": {"cell": {"a": 3.45, "c": 7.449}, "sites": [["Hf", "2a", 0, 0, 0], ["Se", "2c", "1/3", "2/3", 0.25]], "relaxed_in": "r²SCAN", "starting_structure": "a calculated one from the Open Quantum Materials Database"}, "values": {"mean_charges_e": {"Hf": 1.44, "Se": -1.44}, "mean_basin_volumes_Å3": {"Hf": 15.3, "Se": 23.1}}, "ground_state": {"method": "r²SCAN", "program": "our DFT code", "energy_above_hull_meV_per_atom": 135, "magnetic_order": "none"}, "notes_on_the_results": {"notes": ["The remaining notes are on the crystal's structure and ground state.", "The crystal lies 135 meV per atom above another structure of this formula, one built by analogy with a form of ZrSe, in space group P-6m2."]}, "run_times": {"this_property": ["Our DFT code, r²SCAN single point with Bader charges (4 atoms, 3,249 k-points): 23 s on 4 vCPUs (AMD EPYC)."]}}